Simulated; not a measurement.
{"formula": "Cs2InVBr6", "space_group": "Fm-3m", "property": "refractive index and optical absorption", "method": {"name": "r²SCAN+U+rVV10 by independent particles, moved to HSE06's gap, without excitons, local fields, phonons or spin–orbit coupling", "program": "dft", "known_error": "We have no test on magnets, and in our tests on 54 other crystals with direct gaps over 1.2 eV, it missed the refractive index measured below the gap by 3% on average."}, "notes": ["Spin–orbit coupling, which is left out, may change the gap and this spectrum.", "HSE06 can hold up moments and open a false gap in a compound that is really a metal, as many with one d electron or a mixed valence are.", "The onsets share the error of HSE06's gap. In our tests on 44 magnetic insulators of 3d metals, HSE06 missed the measured gap, mostly an edge of absorption, by 0.7 eV on average, and was usually too wide.", "The remaining notes are on the crystal's structure and ground state.", "In our tests on five chlorides and bromides, the gap in r²SCAN with a U was up to 1.5 eV too narrow.", "r²SCAN+U+rVV10 can choose the wrong magnetic order, or give one to a crystal that really has none."], "caution": "Some of these results are doubtful; see the notes after them.", "structure": {"cell": {"a": 11.165}, "sites": [["Cs", "8c", 0.25, 0.25, 0.25], ["In", "4a", 0, 0, 0], ["V", "4b", 0.5, 0.5, 0.5], ["Br", "24e", 0.2709, 0, 0]], "relaxed_in": "r²SCAN+U+rVV10 (U = 1 eV on V)", "starting_structure": "a calculated one from the Alexandria database"}, "values": {"refractive_index_at_long_wavelengths": 2.16, "electronic_permittivity": 4.65, "refractive_index_at_589_nm": 2.51, "abbe_number": null, "onset_of_direct_absorption_at_1_per_μm_eV": 2.39, "onset_above_band_gap_eV": 1.06, "onset_of_direct_absorption_at_10_per_μm_eV": 2.51, "direct_absorption_at_589_nm_per_μm": 0.078, "efficiency_of_an_ideal_solar_cell_0.5_μm_thick_by_direct_absorption_percent": 11.5}, "ground_state": {"method": "r²SCAN+U+rVV10", "program": "dft", "energy_above_hull_meV_per_atom": 106, "magnetic_order": "antiferromagnetic"}, "notes_on_the_results": {"notes": ["Every transition is moved up by 0.77 eV, which makes the least direct gap 1.37 eV, as in HSE06. The band gap in HSE06 is 1.33 eV, and without phonons nothing is absorbed between the two.", "The transition across r²SCAN+U+rVV10's least direct gap is weak: its Kane energy 2|p|²/m is 0.01 eV, as a mean over polarisations. The first transition at that point whose mean Kane energy is 1 eV or more lies 1.02 eV higher.", "Direct absorption that is under 1 per μm, but can still matter in a thick piece, begins at the least direct gap of 1.37 eV.", "Some polarisation reaches 1 per μm at 2.38 eV, and at 2.54 eV all of them do, a spread of 0.16 eV.", "Up to 8 eV, the mean ε₂, smoothed by 0.1 eV, has peaks of 7.9 at 2.8 eV, 2.8 at 3.9 eV, 3.2 at 6.0 eV and 2.5 at 7.0 eV.", "Light of 589 nm lies above the direct gap, so the index there is the real part of a complex one, which we haven't tested and which can change fast with the wavelength. The mean index rises by 0.7978 from 656 to 486 nm, for an Abbe number of 1.9, which doesn't count, since the crystal absorbs at or near those wavelengths.", "Sunlight (AM1.5G) offers 35.3 mA/cm² above the band gap of 1.33 eV, of which a film 500 nm thick on a mirror, with no reflection at its front, absorbs 12.5. With only the radiative loss of a perfect absorber with that gap, a film's efficiency would be 11.5%. That is as uncertain as the absorption near the edge.", "The shift exceeds the gap that it corrects, so the strength of the absorption near the edge is uncertain. Where that absorption is strong, the index is uncertain too, even at long wavelengths. In a magnet one shift for all transitions is crude, and those within an ion's own shell, which colour many such crystals, are missing. Its magnetic order, with its orbitals, has less symmetry than the given structure, and so adds to any difference between polarisations. Domains, or warmth, would average that part out.", "The order of its spins splits polarisations that the given structure makes alike, so the spread of the onsets is unsure, and the birefringence may owe something to that order."]}, "run_times": {"this_property": ["HSE06 single point with band energies (20 atoms, 15 k-points, bands at 5 k-points, spin-polarised): 69 s on 32 vCPUs (Intel Xeon).", "r²SCAN+U+rVV10 single point with independent-particle optics (20 atoms, 64 k-points, 215 bands, k·p interpolation between the k-points, spin-polarised): 2.7 min on 16 vCPUs (Intel Xeon).", "r²SCAN+U+rVV10 single point with independent-particle optics (20 atoms, 64 k-points, 1 k-point for the optics, 44 empty bands, spin-polarised): 2.1 min on 16 vCPUs (Intel Xeon).", "Together these used 1.9 vCPU-hours."]}}